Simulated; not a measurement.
{"formula": "Ba2BiSbO6", "space_group": "R-3", "property": "orbital make-up of the electronic states", "method": {"name": "r²SCAN, with Löwdin's projections of the states", "program": "our DFT code", "known_error": "In our tests on 61 crystals, our DFT code and VASP agreed within 0.05 eV on a centre and 1 point on a share nine times in ten, but another choice of orbitals often changes a share by 10 to 60% of itself, and typically moves a centre by 0.1 eV, or by 0.3 for an early metal's d and 0.7 for a metal's p."}, "notes": ["Our DFT code projects the states on free atoms' orbitals, made orthogonal by Löwdin's method, and our own script averages over energy, so counts and shares are approximate.", "A shell's centre is the mean energy of the middle 80% of its filled states, over all its element's atoms, and its marks are the means around their 10% and 90% points. Its count includes its share of the bonds, so a formally empty shell has one too.", "What a shell has below the lowest energy that is counted, as in the 2s bands of N, O and F, is left out, so its count can be short.", "Energies are from the valence-band top, and states are counted down to −12 eV, or −17 for Ba 5p, Bi 6s and Sb 5s. A shell may have gaps between its marks, so its centre is a mean and needn't be a level. Weight in a distant band can pull a mark far out, and the centre too.", "The shares of the highest filled and the lowest empty state are means over any states that are degenerate with them. Those within 0.3 eV can differ, since a flatter band nearby can outweigh that state.", "The rest of the states lies in shells that aren't named, such as most elements' outer s, or in no orbital, as between the atoms. Most metals' empty p shells aren't projected on, so their neighbours' counts and shares take in part of that weight.", "The empty d shell of Ba is projected on for the shares, and not for the counts.", "The d shell of Ba is wide enough to take in part of the neighbours' states, so its weight in the filled states can be too high.", "These states are calculated without spin–orbit coupling, which would split Ba 5p, Bi 6p and Sb 5p.", "The remaining notes are on the crystal's structure and ground state.", "With spin–orbit coupling a gap in r²SCAN is usually too narrow, so it needn't be nearer the real one than the gap without."], "values": {"filled_shells": {"Ba 5p": {"electrons_per_atom": 5.9, "centre_eV": -11.68, "lower_mark_eV": -11.9, "upper_mark_eV": -11.1}, "Bi 6s": {"electrons_per_atom": 1.7, "centre_eV": -8.14, "lower_mark_eV": -10.9, "upper_mark_eV": -0.5}, "Bi 6p": {"electrons_per_atom": 1.3, "centre_eV": -4.7, "lower_mark_eV": -7.8, "upper_mark_eV": -2.6}, "Sb 5s": {"electrons_per_atom": 0.7, "centre_eV": -8.32, "lower_mark_eV": -10.6, "upper_mark_eV": -5.3}, "Sb 5p": {"electrons_per_atom": 1.1, "centre_eV": -5.0, "lower_mark_eV": -7.1, "upper_mark_eV": -2.8}, "O 2p": {"electrons_per_atom": 5.2, "centre_eV": -2.71, "lower_mark_eV": -6.0, "upper_mark_eV": -1.4}}, "shares_within_0.3_eV_of_the_valence_band_top_percent": {"O 2p": 73, "Bi 6s": 21, "Sb 5p": 1, "the rest": 4}, "shares_within_0.3_eV_of_the_conduction_band_bottom_percent": {"Bi 6p": 39, "Sb 5s": 23, "O 2p": 18, "Ba 5d": 2, "Sb 5p": 1, "the rest": 17}, "shares_of_the_highest_filled_state_percent": {"O 2p": 74, "Bi 6s": 22, "Sb 5s": 1, "the rest": 3}, "shares_of_the_lowest_empty_state_percent": {"Bi 6p": 41, "Sb 5s": 25, "O 2p": 17, "Ba 5d": 1, "the rest": 17}}, "structure": {"cell": {"a": 6.08, "c": 14.734}, "sites": [["Ba", "6c", 0, 0, 0.2509], ["Bi", "3a", 0, 0, 0], ["Sb", "3b", 0, 0, 0.5], ["O", "18f", 0.027, 0.4679, 0.2447]], "relaxed_in": "r²SCAN", "starting_structure": "a measured one from the Crystallography Open Database"}, "ground_state": {"method": "r²SCAN", "program": "our DFT code", "energy_above_hull_meV_per_atom": 0, "magnetic_order": "none"}, "notes_on_the_results": {"notes": ["The highest energy at which Ba 5p holds most of the states is −11.50 eV, with no empty range between that and the next filled states.", "The remaining notes are on the crystal's structure and ground state.", "Without spin–orbit coupling, a wide gap in r²SCAN of an oxide of Bi is typically within about 10% of the measured edge of absorption."]}, "run_times": {"this_property": ["Our DFT code, r²SCAN single point with density of states, 2 runs (10 atoms, 5×5×5 k-mesh, 11×11×11 k-mesh for the density of states): 11 to 13 s each on 16 vCPUs (AMD EPYC).", "Of these, the runs added for the analysis of the shells (methods run: r²SCAN) used 2.9 vCPU-minutes.", "Of these, the runs added for the analysis of the band edges (methods run: r²SCAN) used 3.5 vCPU-minutes.", "A calculation may also rest on runs that weren't added for it."]}}